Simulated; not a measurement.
{"formula": "Am6TeO12", "space_group": "R-3", "property": "band gap", "method": {"name": "HSE06, without phonons or spin–orbit coupling", "program": "our DFT code", "known_error": "We have no test on such magnets, and in our tests on four magnetic dioxides of actinides HSE06 missed the measured gap by 0.3 eV on average."}, "notes": ["With americium this gap may depend on the code: in our one test, of its diiodide, VASP's was 0.4 eV narrower than our DFT code's.", "HSE06 with spin–orbit coupling isn't set up here for magnets.", "Spin–orbit coupling, which is left out, splits a partly filled f shell, and may change this gap markedly.", "The remaining notes are on the crystal's structure and ground state.", "Nearly all the compounds of Am from which the hull is built are copies of like elements' compounds, so a missing competing phase is likelier than usual.", "A partly filled 5f shell has several states in r²SCAN, and a calculation can end in one that is up to 0.1 eV per atom above the lowest, with another gap and another ranking of the magnetic orders. In our tests against measurement, r²SCAN bound trivalent americium too weakly, by about 0.8 eV for each Am atom, and tetravalent by 0.4. So it can make americium divalent where it really isn't.", "The ground state's moments on americium are the spins alone, without the orbital moments that spin–orbit coupling brings. In trivalent americium, the usual kind, the orbital moment cancels the spin, so americium may really have no moment.", "r²SCAN puts the filled 5f levels of americium too high and the empty ones too low, so the real gap may be much wider than r²SCAN's, as it was by 1.5 to 2 eV in our tests of three dioxides.", "The ground state's two gaps alone don't show whether spin–orbit coupling has inverted the bands.", "r²SCAN can choose the wrong magnetic order, or give one to a crystal that really has none."], "values": {"band_gap_eV": 1.96, "gap_type": "direct", "valence_top_at": "Γ", "conduction_bottom_at": "Γ", "least_direct_gap_eV": 1.96, "band_gap_with_spin_orbit_eV": null}, "structure": {"cell": {"a": 10.043, "c": 9.704}, "sites": [["Am", "18f", 0.0469, 0.2562, 0.6508], ["Te", "3a", 0, 0, 0], ["O", "18f", 0.032, 0.2265, 0.4019], ["O", "18f", 0.0433, 0.1824, 0.8921]], "relaxed_in": "r²SCAN", "starting_structure": "a guess, made by putting other elements into another crystal's structure, with its cell estimated from like compounds, by learned potentials and a fit to DFT's volumes"}, "ground_state": {"method": "r²SCAN", "program": "our DFT code", "energy_above_hull_meV_per_atom": 35, "band_gap_eV": 0.05, "band_gap_with_spin_orbit_eV": 0.06, "magnetic_order": "ferromagnetic"}, "notes_on_the_results": {"notes": ["Both edges belong to the majority spin."]}, "run_times": {"this_property": ["Our DFT code, HSE06 single point with band energies, 2 runs (19 atoms, 28 k-points, bands at 7 k-points, spin-polarised): 6.4 to 8.0 min each on 16 vCPUs (Intel Xeon).", "Our DFT code, PBEsol+U single point, 2 runs (19 atoms, 3×3×3 k-mesh, spin-polarised): 26 to 36 s each on 4 vCPUs (Intel Xeon).", "Our DFT code, PBEsol+U search for the lowest filling of the orbitals (19 atoms, 3×3×3 k-mesh, spin-polarised, light settings): 2.7 min on 4 vCPUs (Intel Xeon).", "Together these used 4.1 vCPU-hours."]}}